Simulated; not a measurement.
{"formula": "C2H4F7OSb", "space_group": "P2_1/c", "property": "orbital make-up of the electronic states", "method": {"name": "r²SCAN+rVV10, with Löwdin's projections of the states", "program": "our DFT code", "known_error": "In our tests on 61 crystals, our DFT code and VASP agreed within 0.05 eV on a centre and 1 point on a share nine times in ten, but another choice of orbitals often changes a share by 10 to 60% of itself, and typically moves a centre by 0.1 eV, or by 0.3 for an early metal's d and 0.7 for a metal's p."}, "notes": ["Our DFT code projects the states on free atoms' orbitals, made orthogonal by Löwdin's method, and our own script averages over energy, so counts and shares are approximate.", "A shell's centre is the mean energy of the middle 80% of its filled states, over all its element's atoms, and its marks are the means around their 10% and 90% points. Its count includes its share of the bonds, so a formally empty shell has one too.", "Energies are from the valence-band top, and states are counted down to −12 eV, or −17 for Sb 5s. A shell may have gaps between its marks, so its centre is a mean and needn't be a level. Weight in a distant band can pull a mark far out, and the centre too.", "The shares of the highest filled and the lowest empty state are means over any states that are degenerate with them. Those within 0.3 eV can differ, since a flatter band nearby can outweigh that state.", "The rest of the states lies in shells that aren't named, such as most elements' outer s, or in no orbital, as between the atoms.", "These states are calculated without spin–orbit coupling, which would split Sb 5p.", "The remaining notes are on the crystal's structure and ground state.", "In a crystal of molecules, the gap in r²SCAN+rVV10 was typically 35 to 45% narrower than by G₀W₀ in our tests."], "caution": "Some of these results are doubtful; see the notes after them.", "values": {"filled_shells": {"Sb 5s": {"electrons_per_atom": 0.6, "centre_eV": -6.47, "lower_mark_eV": -6.7, "upper_mark_eV": -6.2}, "Sb 5p": {"electrons_per_atom": 0.8, "centre_eV": -3.34, "lower_mark_eV": -3.6, "upper_mark_eV": -2.1}, "H 1s": {"electrons_per_atom": 0.7, "centre_eV": -3.97, "lower_mark_eV": -10.3, "upper_mark_eV": -0.5}, "C 2p": {"electrons_per_atom": 2.4, "centre_eV": -3.58, "lower_mark_eV": -7.1, "upper_mark_eV": -0.5}, "O 2p": {"electrons_per_atom": 4.5, "centre_eV": -4.15, "lower_mark_eV": -10.9, "upper_mark_eV": -0.7}, "F 2p": {"electrons_per_atom": 5.6, "centre_eV": -1.53, "lower_mark_eV": -4.9, "upper_mark_eV": -0.2}}, "shares_within_0.3_eV_of_the_valence_band_top_percent": {"F 2p": 92, "C 2p": 4, "O 2p": 2, "H 1s": 2, "the rest": 1}, "shares_within_0.3_eV_of_the_conduction_band_bottom_percent": {"C 2p": 61, "O 2p": 20, "F 2p": 12, "Sb 5s": 3, "H 1s": 1, "the rest": 3}, "shares_of_the_highest_filled_state_percent": {"F 2p": 78, "C 2p": 10, "O 2p": 6, "H 1s": 5, "the rest": 1}, "shares_of_the_lowest_empty_state_percent": {"C 2p": 56, "O 2p": 18, "F 2p": 13, "Sb 5s": 6, "H 1s": 2, "Sb 5p": 1, "the rest": 4}}, "structure": {"cell": {"a": 9.891, "b": 7.277, "c": 9.948, "beta": 112.29}, "sites": [["Sb", "4e", 0.2356, 0.2373, 0.1686], ["H", "4e", 0.0206, 0.7267, 0.1945], ["H", "4e", 0.3942, 0.6269, 0.9623], ["H", "4e", 0.4029, 0.6417, 0.5289], ["H", "4e", 0.4165, 0.6818, 0.3562], ["C", "4e", 0.1391, 0.7292, 0.2386], ["C", "4e", 0.3719, 0.7291, 0.4341], ["O", "4e", 0.2098, 0.7149, 0.3703], ["F", "4e", 0.0806, 0.0948, 0.6463], ["F", "4e", 0.1244, 0.1325, 0.986], ["F", "4e", 0.1443, 0.0704, 0.2562], ["F", "4e", 0.2029, 0.7472, 0.149], ["F", "4e", 0.3222, 0.0931, 0.5823], ["F", "4e", 0.341, 0.157, 0.852], ["F", "4e", 0.3874, 0.0649, 0.1984]], "relaxed_in": "r²SCAN+rVV10", "starting_structure": "a measured one from the Crystallography Open Database"}, "ground_state": {"method": "r²SCAN+rVV10", "program": "our DFT code", "energy_above_hull_meV_per_atom": 185, "magnetic_order": "none"}, "notes_on_the_results": {"notes": ["What a shell has below the lowest energy that is counted, as in the 2s bands of N, O and F, is left out, so its count can be short. That limit may run through a band here, so the marks and centres of H 1s and O 2p may depend on it.", "The remaining notes are on the crystal's structure and ground state.", "Its volume ends 7% smaller than in the measured structure from which it began. The calculation leaves out thermal and zero-point expansion."]}, "run_times": {"this_property": ["Our DFT code, r²SCAN+rVV10 single point with density of states (60 atoms, 36 k-points, 288-point k-mesh for the density of states): 3.3 min on 16 vCPUs (Intel Xeon)."]}}